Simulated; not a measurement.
{"material": "amorphous SiO₂/largely crystalline HfO₂ with an oxide layer of 75% Pa and 25% Nb", "family": "dipole layers between amorphous silica and largely crystalline hafnia", "design": {"dopant": "Nb", "codopant": "Pa", "share": 75}, "added_cations_1e14_per_cm2": {"Nb": 1.81, "Pa": 5.44}, "method": "Learned potentials made this structure. NEP89 quenched the two films, and PET-MAD relaxed them, and then, with every mass set to 25 u, melted the middle of the stack at 5000 K, held it at 3200 K for 4.5 ps, cooled it to 1400 K in 9 ps and then to 100 K, and relaxed it. r²SCAN at 500 eV (PAW, Γ point, dipole correction) then relaxed it for up to 12 steps, towards 0.12 eV/Å. Atoms tagged 0 stayed where the potentials put them, and those tagged 2 moved as one body. The undoped stacks' and crystalline oxides' values were calculated beforehand in the DFT code, with the same PAW files. A threshold shift is the vacuum step of a blank, which is the same stack with a layer of HfO₂, less this stack's.", "check_against_measurements": "This method missed its check: for six elements, differences between mean shifts were 0.32 V off, where 0.25 was allowed and predicting no change gives 0.44. That supports a large change's direction, and not its size. The other quantities are unchecked. No measured shift was compared for Nb. No measured shift was compared for Pa.", "limits": "There is no silicon channel, gate metal or fixed charge, and the layer was put at the interface by hand. The potentials have no explicit long-range electrostatics. PET-MAD's energies favour large dipoles more than r²SCAN's do, so it probably exaggerates differences between layers. The slab's free faces can set its gap. The melt's height is fixed by an assumed volume for each oxide, which the added thickness mostly repeats.", "note": "This is one small glass. Its step scatters from glass to glass by 0.6 to 1.2 V, depending on the layer, so only the mean of many is a prediction. A state's shares are as the DFT code divides it among the atoms, and another division would give other shares.", "zero_of_the_shifts": "The blank only adds HfO₂ to HfO₂, which should shift nothing, yet its vacuum step lies 0.26 ± 0.05 V from that of the stack with no layer, for an unknown cause. So the zero of these shifts is unsure by about that much, and those from the blank were mostly more negative than the measured ones. This layer's mean shift is negative from the blank and positive from the stack with no layer, so the calculation doesn't show which way it moves a threshold.", "threshold_shift_of_all_cells_V": {"mean": -0.155, "standard_error": 0.06, "cells": 128, "mean_from_the_stack_with_no_layer": 0.11}, "r2SCAN": {"vacuum_step_hafnia_less_silica_eV": -0.922, "slab_gap_eV": 3.136, "highest_filled_state_shares": {"Si": 0.0, "O": 0.94, "Hf": 0.04, "Nb": 0.0, "Pa": 0.02}, "lowest_empty_state_shares": {"Si": 0.0, "O": 0.13, "Hf": 0.02, "Nb": 0.02, "Pa": 0.83}, "threshold_shift_V": -0.873, "largest_force_left_eV_per_angstrom": 0.08, "dopants": {"Nb": {"effective_coordination_number": 3.97, "oxygen_bond_angstrom": 1.864, "share_of_its_oxygens_on_Si": 0.12, "share_of_its_oxygens_on_Hf": 0.12}, "Pa": {"effective_coordination_number": 5.88, "oxygen_bond_angstrom": 2.193, "share_of_its_oxygens_on_Si": 0.0, "share_of_its_oxygens_on_Hf": 0.73}}, "Si_O_Si_bridges": 47, "oxygens_on_one_Si": 2, "O_O_bonds": 0}, "structure_from_the_learned_potentials": {"cell_angstrom": [10.5, 10.5, 30.0], "elements": "Si O O Si O O Si O O O O O O O O O O O Si Si O Si O O O O Si Si O O Si O O Si Si O Si O Si Si O O O O Si Si O O O O O O O Si Si O O O Si Si Si O O Si O O O Si O O O Si O O O O Hf O O O O Hf O O O O Hf O O O O O O Hf O Hf O O Hf O O O O Hf Hf Hf Hf Hf O Hf Hf Hf Hf O Hf Hf Hf O Hf O O O O Hf O Hf O O O O O O O O O O Hf O O Hf O Hf O O O O O O O O O O O Nb O O Nb Pa Pa O O O O O Pa O Pa O O Pa O Pa", "tags": "0010011010001101100100001001101110110010011110000110110111001001011101011112112111121122221212222122122211212111212211221112211122121222112221121111111111111111111111111111", "positions_angstrom": [[9.808, 4.388, 6.17], [6.827, 3.411, 7.964], [9.656, 6.672, 12.197], [0.954, 9.727, 6.618], [6.502, 7.398, 5.622], [4.961, 6.842, 10.07], [3.04, 4.529, 9.369], [2.878, 5.903, 8.526], [8.445, 7.572, 9.968], [0.759, 0.532, 5.632], [5.803, 4.938, 6.174], [9.678, 7.114, 7.626], [6.287, 2.741, 20.41], [4.341, 1.057, 11.707], [9.866, 4.404, 7.785], [2.964, 8.242, 9.559], [6.036, 2.879, 12.515], [4.779, 7.23, 7.459], [6.358, 0.833, 6.606], [8.675, 0.284, 11.317], [8.28, 4.0, 5.776], [10.03, 7.358, 6.063], [0.396, 3.266, 5.678], [7.738, 0.859, 7.505], [6.161, 4.6, 10.199], [0.888, 8.255, 5.937], [6.811, 3.658, 6.368], [9.529, 7.916, 11.129], [2.15, 10.1, 11.213], [4.859, 0.7, 7.322], [0.0, 4.062, 9.212], [2.161, 7.889, 12.36], [1.717, 7.068, 15.32], [3.263, 0.778, 7.756], [5.816, 3.403, 9.196], [3.567, 4.854, 10.898], [3.914, 7.117, 8.802], [10.159, 9.804, 7.64], [5.87, 1.615, 11.528], [6.037, 6.415, 6.817], [4.265, 3.652, 8.783], [0.072, 3.907, 12.34], [6.006, 2.005, 9.96], [1.61, 3.853, 9.198], [5.085, 5.513, 11.005], [0.844, 1.93, 6.483], [7.196, 6.24, 7.976], [6.655, 10.052, 5.625], [10.175, 5.834, 5.496], [1.801, 2.083, 11.459], [10.031, 5.283, 10.167], [2.39, 1.992, 7.046], [0.457, 8.234, 10.438], [2.899, 0.983, 10.936], [7.415, 8.677, 6.019], [8.92, 9.257, 11.848], [10.046, 2.76, 10.073], [3.18, 1.042, 9.342], [9.21, 0.554, 8.152], [8.287, 7.394, 8.394], [0.217, 2.47, 11.538], [6.299, 2.237, 5.761], [8.869, 8.301, 5.375], [2.0, 8.537, 10.865], [10.222, 1.77, 7.682], [8.112, 4.548, 11.969], [7.14, 0.611, 11.759], [6.803, 4.278, 12.888], [7.6, 8.695, 7.661], [8.946, 0.324, 9.725], [2.43, 9.941, 7.286], [9.596, 5.098, 11.732], [6.322, 0.262, 20.91], [7.755, 8.037, 18.551], [8.034, 2.78, 18.427], [6.288, 9.058, 24.614], [4.486, 6.911, 20.471], [0.871, 10.334, 18.944], [2.79, 9.061, 24.616], [2.757, 5.462, 20.961], [6.285, 5.507, 20.835], [9.66, 9.166, 18.483], [1.285, 2.495, 18.587], [4.535, 6.655, 22.612], [6.262, 8.076, 20.686], [9.806, 10.081, 16.639], [4.533, 2.658, 24.188], [9.786, 6.619, 24.573], [1.037, 9.38, 22.803], [2.786, 3.806, 24.625], [2.591, 4.582, 17.246], [6.284, 1.365, 24.559], [4.582, 0.199, 19.057], [2.787, 10.495, 23.082], [1.029, 1.41, 22.603], [6.289, 10.496, 23.086], [4.532, 1.405, 22.602], [9.943, 7.501, 17.457], [9.788, 10.499, 23.089], [9.788, 9.063, 24.62], [4.29, 2.918, 18.619], [4.538, 9.378, 22.797], [8.037, 1.409, 22.606], [4.538, 7.912, 24.192], [9.945, 3.702, 18.382], [8.127, 1.506, 20.379], [1.034, 2.657, 24.193], [1.087, 6.716, 20.411], [6.281, 3.806, 24.616], [0.974, 1.405, 20.432], [2.888, 9.424, 19.129], [8.316, 6.504, 17.014], [8.039, 7.912, 24.193], [2.758, 8.016, 20.707], [6.285, 5.246, 23.092], [2.785, 5.247, 23.098], [6.26, 9.502, 19.171], [4.248, 5.27, 15.515], [1.037, 7.914, 24.198], [9.785, 1.367, 24.563], [0.848, 5.106, 19.134], [9.771, 0.345, 21.029], [6.362, 9.905, 16.979], [9.787, 5.249, 23.099], [8.04, 6.658, 22.611], [2.67, 4.122, 19.299], [8.161, 1.197, 14.99], [9.054, 4.672, 16.586], [8.037, 4.132, 22.806], [8.041, 9.38, 22.8], [9.826, 5.685, 21.094], [2.787, 6.618, 24.569], [9.825, 2.731, 20.226], [2.783, 1.364, 24.554], [1.036, 4.133, 22.811], [6.29, 6.616, 24.563], [8.021, 3.012, 15.922], [6.406, 5.796, 17.499], [4.532, 4.129, 22.8], [8.035, 2.66, 24.193], [9.784, 3.808, 24.625], [4.501, 1.627, 20.442], [8.111, 0.012, 19.016], [1.033, 6.66, 22.615], [4.56, 1.296, 15.43], [2.745, 0.194, 20.849], [9.757, 1.258, 12.084], [4.261, 5.523, 18.987], [7.322, 4.113, 14.396], [4.586, 8.193, 18.786], [10.1, 8.726, 14.118], [2.738, 2.691, 20.735], [2.176, 2.472, 15.6], [1.396, 8.438, 14.122], [4.094, 8.331, 15.83], [1.886, 10.064, 14.76], [4.999, 9.975, 15.73], [6.308, 4.217, 18.788], [3.253, 6.623, 16.846], [9.984, 2.359, 16.704], [6.168, 3.188, 16.692], [8.459, 5.314, 18.958], [5.7, 5.478, 12.514], [2.026, 7.598, 18.355], [8.127, 6.853, 20.451], [7.843, 7.721, 15.474], [4.04, 3.247, 16.087], [10.038, 8.075, 20.201], [2.795, 10.39, 17.222], [8.237, 9.651, 15.054], [6.117, 9.71, 14.308], [1.137, 0.961, 16.654]]}, "structure_after_r2SCAN": {"cell_angstrom": [10.5, 10.5, 30.0], "elements": "Si O O Si O O Si O O O O O O O O O O O Si Si O Si O O O O Si Si O O Si O O Si Si O Si O Si Si O O O O Si Si O O O O O O O Si Si O O O Si Si Si O O Si O O O Si O O O Si O O O O Hf O O O O Hf O O O O Hf O O O O O O Hf O Hf O O Hf O O O O Hf Hf Hf Hf Hf O Hf Hf Hf Hf O Hf Hf Hf O Hf O O O O Hf O Hf O O O O O O O O O O Hf O O Hf O Hf O O O O O O O O O O O Nb O O Nb Pa Pa O O O O O Pa O Pa O O Pa O Pa", "tags": "0010011010001101100100001001101110110010011110000110110111001001011101011112112111121122221212222122122211212111212211221112211122121222112221121111111111111111111111111111", "positions_angstrom": [[9.808, 4.388, 6.17], [6.827, 3.411, 7.964], [9.593, 6.633, 12.178], [0.954, 9.727, 6.618], [6.502, 7.398, 5.622], [4.934, 6.876, 10.09], [3.052, 4.532, 9.375], [2.878, 5.903, 8.526], [8.463, 7.598, 9.966], [0.759, 0.532, 5.632], [5.803, 4.938, 6.174], [9.678, 7.114, 7.626], [6.75, 2.58, 20.049], [4.342, 1.051, 11.704], [9.866, 4.404, 7.785], [2.948, 8.277, 9.45], [6.004, 2.909, 12.485], [4.779, 7.23, 7.459], [6.358, 0.833, 6.606], [8.67, 0.295, 11.309], [8.28, 4.0, 5.776], [10.03, 7.358, 6.063], [0.396, 3.266, 5.678], [7.738, 0.859, 7.505], [6.152, 4.644, 10.148], [0.888, 8.255, 5.937], [6.811, 3.658, 6.368], [9.528, 7.915, 11.158], [2.176, 10.056, 11.229], [4.859, 0.7, 7.322], [0.037, 4.065, 9.194], [2.412, 7.719, 12.164], [2.115, 6.86, 15.11], [3.263, 0.778, 7.756], [5.814, 3.419, 9.189], [3.59, 4.854, 10.902], [3.914, 7.117, 8.802], [10.159, 9.804, 7.64], [5.862, 1.623, 11.514], [6.037, 6.415, 6.817], [4.265, 3.652, 8.783], [0.086, 3.901, 12.328], [5.996, 2.024, 9.955], [1.638, 3.828, 9.176], [5.103, 5.536, 11.004], [0.844, 1.93, 6.483], [7.196, 6.24, 7.976], [6.655, 10.052, 5.625], [10.175, 5.834, 5.496], [1.804, 2.057, 11.45], [10.128, 5.302, 10.15], [2.39, 1.992, 7.046], [0.464, 8.241, 10.494], [2.9, 0.952, 10.938], [7.415, 8.677, 6.019], [8.9, 9.268, 11.886], [10.06, 2.772, 10.056], [3.177, 1.018, 9.345], [9.21, 0.554, 8.152], [8.287, 7.394, 8.394], [0.228, 2.469, 11.519], [6.299, 2.237, 5.761], [8.869, 8.301, 5.375], [2.042, 8.511, 10.793], [10.222, 1.77, 7.682], [8.131, 4.469, 11.778], [7.146, 0.644, 11.731], [6.89, 4.262, 12.808], [7.6, 8.695, 7.661], [8.951, 0.302, 9.723], [2.43, 9.941, 7.286], [9.609, 5.075, 11.68], [6.784, 0.109, 20.544], [8.188, 7.869, 18.205], [8.45, 2.638, 17.996], [6.731, 8.918, 24.232], [4.926, 6.772, 20.104], [1.325, 10.179, 18.488], [3.233, 8.921, 24.234], [3.181, 5.316, 20.581], [6.728, 5.367, 20.45], [10.079, 9.001, 18.089], [1.726, 2.336, 18.221], [4.978, 6.515, 22.23], [6.685, 7.928, 20.317], [10.205, 9.953, 16.264], [4.976, 2.517, 23.806], [10.229, 6.479, 24.191], [1.48, 9.24, 22.421], [3.229, 3.666, 24.243], [3.109, 4.404, 16.888], [6.727, 1.224, 24.177], [5.032, 0.024, 18.746], [3.23, 10.355, 22.7], [1.472, 1.27, 22.221], [6.732, 10.356, 22.704], [4.975, 1.265, 22.22], [10.317, 7.35, 17.04], [10.231, 10.359, 22.707], [10.231, 8.923, 24.238], [4.748, 2.77, 18.343], [4.98, 9.238, 22.415], [8.48, 1.268, 22.224], [4.981, 7.771, 23.81], [10.387, 3.55, 18.007], [8.555, 1.351, 19.999], [1.477, 2.517, 23.811], [1.538, 6.576, 20.009], [6.724, 3.666, 24.234], [1.408, 1.252, 20.061], [3.326, 9.273, 18.752], [8.689, 6.328, 16.65], [8.482, 7.772, 23.811], [3.218, 7.88, 20.349], [6.728, 5.106, 22.71], [3.228, 5.107, 22.716], [6.698, 9.339, 18.817], [4.693, 5.072, 15.141], [1.48, 7.774, 23.816], [10.228, 1.227, 24.181], [1.286, 4.947, 18.737], [10.222, 0.188, 20.632], [6.735, 9.75, 16.632], [10.23, 5.109, 22.717], [8.483, 6.518, 22.229], [3.098, 3.952, 18.954], [8.45, 1.022, 14.72], [9.454, 4.51, 16.228], [8.48, 3.992, 22.424], [8.484, 9.24, 22.418], [10.271, 5.547, 20.699], [3.23, 6.478, 24.187], [10.238, 2.578, 19.834], [3.226, 1.224, 24.172], [1.479, 3.993, 22.429], [6.733, 6.476, 24.181], [8.4, 2.815, 15.691], [6.777, 5.644, 17.124], [4.975, 3.989, 22.418], [8.478, 2.52, 23.811], [10.227, 3.668, 24.243], [4.947, 1.484, 20.087], [8.536, -0.145, 18.637], [1.476, 6.52, 22.233], [4.974, 1.164, 14.991], [3.152, 0.044, 20.452], [9.771, 1.256, 12.054], [4.693, 5.367, 18.637], [7.562, 4.017, 14.237], [5.014, 8.024, 18.37], [10.468, 8.534, 13.853], [3.156, 2.54, 20.398], [2.554, 2.273, 15.281], [1.748, 8.246, 13.943], [4.438, 8.143, 15.434], [2.212, 9.913, 14.538], [5.276, 9.841, 15.483], [6.691, 4.061, 18.438], [3.759, 6.448, 16.529], [10.407, 2.204, 16.359], [6.513, 2.984, 16.421], [8.832, 5.154, 18.597], [5.807, 5.498, 12.473], [2.464, 7.415, 18.016], [8.575, 6.689, 20.081], [8.152, 7.568, 15.148], [4.449, 3.076, 15.667], [10.48, 7.919, 19.8], [3.379, 10.262, 16.844], [8.526, 9.484, 14.738], [6.403, 9.538, 14.066], [1.546, 0.772, 16.318]]}, "run_times": ["melt and quench of 2 cells with the learned potential PET-MAD, 64 runs (172 atoms): 2,257 to 5,533 s each on 4 vCPUs (AMD EPYC, Intel Xeon).", "r²SCAN relaxation, 128 runs (172 atoms): 308 to 2,374 s each on 16 vCPUs (AMD EPYC, Intel Xeon).", "HSE06 single point, 4 runs (172 atoms): 555 to 691 s each on 16 vCPUs (AMD EPYC)."]}